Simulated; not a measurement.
{"formula": "C7H15NO3", "space_group": "P2_1", "property": "band gap", "method": {"name": "HSE06, without phonons or spin–orbit coupling, but for the values that name the coupling", "program": "dft", "known_error": "In our tests on crystals of molecules or rare-gas atoms, HSE06's gap was 2 to 4.6 eV narrower than our G₀W₀'s and 3.8 narrower than one measured band gap, though 0.3 above one edge of absorption."}, "notes": ["HSE06's band edges were sought on its k-mesh, at points where the ground state's bands lie at or near their edges, and where its own levels pointed to a narrower gap. So a place that symmetry doesn't fix is usually taken from those bands, and is only rough.", "Coordinates of k are in the reciprocal axes of the conventional cell."], "values": {"band_gap_eV": 6.86, "gap_type": "indirect, but nearly direct", "valence_top_at": "Γ", "conduction_bottom_at": "near k = (0.33, 0, 0)", "least_direct_gap_eV": 6.87, "least_direct_gap_at": "near k = (0.33, 0, 0)", "band_gap_with_spin_orbit_eV": 6.86}, "structure": {"cell": {"a": 7.494, "b": 5.676, "c": 9.286, "beta": 98.31}, "sites": [["C", "2a", 0.0828, 0.0021, 0.1335], ["C", "2a", 0.1783, 0.0259, 0.7133], ["C", "2a", 0.209, 0, 0.4454], ["C", "2a", 0.2724, 0.9055, 0.5983], ["C", "2a", 0.3047, 0.8519, 0.3431], ["C", "2a", 0.303, 0.7056, 0.0964], ["C", "2a", 0.4014, 0.1056, 0.1543], ["H", "2a", 0.0118, 0.3672, 0.8414], ["H", "2a", 0.0603, 0.1679, 0.1869], ["H", "2a", 0.073, 0.0293, 0.0164], ["H", "2a", 0.0627, -0.0258, 0.4194], ["H", "2a", 0.1423, 0.3304, 0.3968], ["H", "2a", 0.2033, 0.5743, 0.1154], ["H", "2a", 0.2452, 0.7157, 0.6004], ["H", "2a", 0.2586, 0.6712, 0.3494], ["H", "2a", 0.2867, 0.7577, -0.0177], ["H", "2a", 0.3876, 0.2505, 0.2281], ["H", "2a", 0.3682, 0.1578, 0.0408], ["H", "2a", 0.4178, 0.9327, 0.6223], ["H", "2a", 0.4508, 0.8588, 0.3747], ["H", "2a", 0.4402, 0.6448, 0.1328], ["H", "2a", 0.4637, 0.5298, 0.8237], ["O", "2a", -0.0095, 0.4941, 0.2945], ["O", "2a", 0.2707, 0.1461, 0.8096], ["O", "2a", 0.2516, 0.2431, 0.4404], ["N", "2a", 0.2708, 0.9188, 0.1833]], "relaxed_in": "r²SCAN+rVV10", "starting_structure": "a measured one from the Crystallography Open Database"}, "ground_state": {"method": "r²SCAN+rVV10", "program": "dft", "energy_above_hull_meV_per_atom": 139, "band_gap_eV": 5.51, "magnetic_order": "none"}, "notes_on_the_results": {"notes": ["At their nearest, the two edges' k-points lie 0.28 Å⁻¹ apart.", "Spin–orbit coupling doesn't change the gap in r²SCAN on this structure, and so is taken not to change HSE06's.", "The remaining notes are on the crystal's structure and ground state.", "Its volume ends 7% smaller and its cell's b ends 7% shorter than in the measured structure from which it began. The calculation leaves out thermal and zero-point expansion."]}, "run_times": {"this_property": ["HSE06 single point with band energies (52 atoms, 18 k-points, bands at 7 k-points): 33 s on 16 vCPUs (AMD EPYC).", "r²SCAN single point (52 atoms, 24 k-points): 17 s on 4 vCPUs (AMD EPYC).", "r²SCAN single point (52 atoms, 100 k-points): 15 s on 16 vCPUs (AMD EPYC).", "r²SCAN single point with band energies, 2 runs (52 atoms, 24 k-points): 18 s (bands at 50 k-points) and 20 s (bands at 67 k-points) on 16 vCPUs (AMD EPYC).", "r²SCAN+SOC single point with band energies (52 atoms, 24 k-points, with a search for the band edges over many further k-points): 1.9 min on 16 vCPUs (AMD EPYC).", "Together these used 55 vCPU-minutes.", "Of these, the runs added for a study of the band edges with spin–orbit coupling (methods run: r²SCAN, r²SCAN+SOC) used 46 vCPU-minutes.", "A calculation may also rest on runs that weren't added for it."]}}